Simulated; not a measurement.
{"formula": "Ag3SbI2Cl6", "space_group": "C2/m", "property": "Bader charges", "method": {"name": "r²SCAN+rVV10, with Bader's analysis of the density", "program": "our DFT code", "known_error": "In our tests on over 100 crystals, our DFT code's and VASP's mean charges of an element differed by 0.01 e in the median, and by about 0.3 e at most, in perchlorates, where our DFT code's match a calculation with all the electrons."}, "notes": ["A Bader charge is not an oxidation state: in a salt it's usually smaller, and in an alloy it also counts how the atoms share the space.", "Our own script averages the atoms' charges, and gives any maximum of the density on a bond between two like atoms of a non-metal or metalloid to those atoms.", "The values leave out spin–orbit coupling.", "The remaining notes are on the crystal's structure and ground state.", "r²SCAN+rVV10 puts Cu's and Ag's filled d levels too high, so such a compound's gap is typically 1 to 2 eV too narrow, and can close."], "caution": "The crystal's structure or ground state is in some doubt; see the notes after the results.", "values": {"mean_charges_e": {"Ag": 0.51, "Sb": 2.22, "I": -0.3, "Cl": -0.53}, "mean_basin_volumes_Å3": {"Ag": 21.3, "Sb": 13.1, "I": 41.6, "Cl": 27.2}}, "structure": {"cell": {"a": 14.326, "b": 7.79, "c": 5.823, "beta": 92.83}, "sites": [["Ag", "2a", 0, 0, 0], ["Ag", "4f", 0.25, 0.25, 0.5], ["Sb", "2d", 0, 0.5, 0.5], ["I", "4i", 0.1841, 0, 0.1823], ["Cl", "4i", 0.3667, 0, 0.7418], ["Cl", "8j", 0.0722, 0.2765, 0.7381]], "relaxed_in": "r²SCAN+rVV10", "starting_structure": "a calculated one from the Alexandria database"}, "ground_state": {"method": "r²SCAN+rVV10", "program": "our DFT code", "energy_above_hull_meV_per_atom": 53, "magnetic_order": "none"}, "notes_on_the_results": {"notes": ["The remaining notes are on the crystal's structure and ground state.", "The crystal's relaxation moved far from the starting structure."]}, "run_times": {"this_property": ["Our DFT code, r²SCAN+rVV10 single point with Bader charges (12 atoms, 120 k-points): 21 s on 16 vCPUs (Intel Xeon)."]}}